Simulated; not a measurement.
{"material": "CuAl on ZnO(0001)", "family": "contacts to zinc oxide and gallium oxide", "design": {"semiconductor": "ZnO", "face": "(0001)", "contact": "CuAl"}, "name": "CuAl on ZnO(0001)", "semiconductor": "ZnO", "semiconductor_face": "(0001)", "contact": "CuAl", "contact_structure": "relaxed from COD 9017528", "contact_space_group": "C2/m", "spin": "none, so any magnetic order is left out", "terminating_element": null, "segregated_element": null, "method": "Periodic cells of alternating semiconductor and contact, each with two interfaces and its own orientation of the contact, which takes the strain. The learned potential PET-MAD chose each cell's endings and arrangement. Our DFT code then relaxed all but the semiconductor's middle in r²SCAN (PAW, 480 eV). A barrier joins r²SCAN's Fermi level to the bulk's HSE06 band edges through the electrostatic potential in that middle, with spin–orbit coupling in the valence edge. It is the named face's, and the interface energy is the mean of that face's and the opposite one's. The interface energy is against the bulk semiconductor and the strained contact, whose strain energy is the learned potential's, at the chemical potentials given, which are in the middle of any range that is left free, and against the pure element for any added atoms. That with no reservoir has each cell at the potentials that favour it least, of those that the two crystals allow. A relaxation has settled once its forces are under 0.12 eV/Å and the next step promises under 0.03 eV, or once they are under 0.35 eV/Å and two steps have gained under 0.03 eV.", "check_against_measurements": {"summary": "This method failed its comparison with measurements on such contacts. Against published electron barriers of 28 contacts on ZnO and β-Ga₂O₃, it was 0.57 eV off (root mean square), and 0.28 eV too low on average. The difference between two contacts was 0.75 eV off, which is worse than the 0.25 eV of predicting none, as it makes barriers vary with the metal far more than measured ones do. Compounds and interface energies are unchecked. That comparison came before the search was made to favour stoichiometric faces, and a rerun of most of its cases was still worse than predicting none. The calculated gaps of ZnO and β-Ga₂O₃ are only 2.50 and 4.19 eV, against a measured 3.35 (as quoted in Allen's thesis, University of Canterbury, 2008) and 4.88 (as quoted by Mock et al., Physical Review B 96, 245205, 2017), so hole barriers are probably too low. So these values are this method's, and aren't known to be a real contact's.", "properties": {}}, "notes": ["on this polar face the barrier is rough, as the potential's slope in the semiconductor's middle is followed in a straight line to the face", "every interface is clean and at 0 K; the search lets the outer 3 to 4 Å of each crystal mix, which for a reactive metal can take up most or all of the contact, as that may be only 11 Å thick", "the search is short and can miss the lowest arrangement, and the barriers have no image lowering or band bending", "the k-mesh is shifted to leave out the zone's centre, so states at a band's very edge aren't sampled; a negative barrier means that the Fermi level lies in the band, and its size is rough", "VASP supplied the band edges' small steps from the k-mesh to the true extrema, and the spin–orbit shift", "in choosing the cells, any more or less O than a stoichiometric face has was priced at whichever end of the semiconductor's range of chemical potentials favours it least", "the search could add or remove outer atoms, so the element that meets the contact needn't be the one that usually ends this face"], "caution": "Some of these results are doubtful; see the notes after them.", "electron_barrier_eV": -0.86, "hole_barrier_eV": 3.36, "hse06_band_gap_eV": 2.5, "interface_energy_J_per_m2": -2.57, "interface_energy_with_no_reservoir_J_per_m2": -0.41, "values_are": "means over the cells", "cells_without_a_result": 0, "barrier_standard_error_eV": 0.18, "barrier_standard_error_is": "from these cells' scatter", "chemical_potentials_against_the_elements_eV": {"Zn": -1.64, "O": -1.64, "Cu": -0.24, "Al": -0.24}, "cells": [{"contact_face": "(20-1)", "contact_strains_percent": [6.2, -6.3], "area_angstrom2": 72.7, "formula": "Al41Cu30O73Zn63", "electron_barrier_eV": -1.02, "hole_barrier_eV": 3.51, "interface_energy_J_per_m2": -2.61, "rough_electron_barrier_at_the_opposite_face_eV": -0.28, "depth_of_the_deepest_atom_whose_bonding_differs_from_the_bulks_angstrom": 5.5, "k_mesh": [4, 4, 1], "largest_force_eV_per_angstrom": 0.087, "relaxation_settled": true, "thickest_mixed_layer_angstrom": 1.6, "contact_atoms": 71, "contact_atoms_over_3.6_angstrom_from_the_semiconductors": 39, "structure_from_the_learned_potential": {"lattice_angstrom": [[-1.619, 8.415, 0.0], [-8.097, -2.805, 0.0], [-4.75, 2.355, 36.283]], "species": ["Cu", "Al", "Al", "Al", "Al", "Cu", "Al", "Al", "Cu", "Cu", "Cu", "Cu", "Cu", "Cu", "Cu", "Al", "Al", "Al", "Al", "Al", "Al", "Al", "Al", "Al", "O", "O", "O", "O", "O", "O", "O", "O", "Al", "Zn", "Zn", "Zn", "Zn", "Zn", "Zn", "Zn", "O", "O", "O", "O", "O", "O", "O", "O", "Zn", "Zn", "Zn", "Zn", "Zn", "Zn", "Zn", "Zn", "O", "O", "O", "O", "O", "O", "O", "O", "Zn", "Zn", "Zn", "Zn", "Zn", "Zn", "Zn", "Zn", "O", "O", "O", "O", "O", "O", "O", "O", "Zn", "Zn", "Zn", "Zn", "Zn", "Zn", "Zn", "Zn", "O", "O", "O", "O", "O", "O", "O", "O", "Zn", "Zn", "Zn", "Zn", "Zn", "Zn", "Zn", "Zn", "O", "O", "O", "O", "O", "O", "O", "O", "Zn", "Zn", "Zn", "Zn", "Zn", "Zn", "Zn", "Zn", "O", "O", "O", "O", "O", "O", "O", "O", "Zn", "Zn", "Zn", "Zn", "Zn", "Zn", "Zn", "Zn", "Zn", "Zn", "Zn", "Zn", "Zn", "O", "O", "O", "O", "O", "Zn", "Zn", "Zn", "O", "O", "O", "Al", "Al", "Al", "O", "O", "O", "O", "O", "O", "O", "O", "Al", "Al", "Al", "O", "Al", "Al", "Al", "Al", "Cu", "Cu", "Cu", "Cu", "Cu", "Cu", "Cu", "Al", "Al", "Al", "Al", "Al", "Al", "Cu", "Cu", "Cu", "Cu", "Cu", "Cu", "Cu", "Cu", "Al", "Al", "Al", "Al", "Al", "Al", "Al", "Al", "Al", "Cu", "Cu", "Cu", "Cu", "Cu", "Cu"], "cartesian_positions_angstrom": [[-5.566, 6.965, -15.545], [-7.601, 0.69, -15.492], [-1.689, -0.231, -15.485], [-5.464, 4.384, -15.514], [-1.842, 4.829, -15.468], [-1.79, 2.302, -15.438], [-4.048, 1.115, -15.441], [-7.806, 5.768, -15.464], [-7.729, 3.236, -15.445], [-3.738, 5.903, -14.326], [-5.665, -0.447, -14.073], [-3.609, 3.328, -14.04], [-1.437, 7.12, -14.011], [-5.967, 2.159, -13.981], [-8.071, -1.468, -13.968], [-5.339, 6.844, -12.941], [-7.366, 0.561, -12.65], [-1.831, 2.502, -12.643], [-7.87, 3.22, -12.662], [-4.175, 1.002, -12.57], [-7.81, 5.999, -12.542], [-2.416, 5.196, -12.539], [-1.387, -0.143, -12.508], [-5.341, 4.109, -12.509], [-7.41, 0.444, -10.87], [-5.008, 3.491, -10.822], [-4.616, 0.848, -10.822], [-2.797, 5.436, -10.806], [-0.708, 0.017, -10.787], [-7.975, 3.043, -10.808], [-6.412, -1.949, -10.766], [-1.689, 2.536, -10.739], [-8.121, -1.117, -10.261], [-6.288, 1.979, -10.179], [-4.605, -1.051, -10.148], [-1.206, 4.467, -10.11], [-3.481, 2.247, -10.033], [-8.41, 4.704, -10.004], [-3.608, 7.227, -9.982], [-4.814, 5.194, -9.975], [-8.103, -1.0, -8.436], [-6.452, 1.894, -8.219], [-1.52, 4.62, -8.178], [-4.9, -0.912, -8.181], [-3.265, 1.907, -8.139], [-8.13, 4.692, -8.108], [-4.826, 4.712, -8.072], [-3.256, 7.448, -8.074], [-6.517, 0.017, -7.595], [-1.594, 2.756, -7.536], [-3.285, 0.016, -7.5], [-6.486, 5.646, -7.487], [-8.048, 2.808, -7.485], [-3.136, 5.555, -7.465], [-0.044, 0.012, -7.48], [-4.887, 2.839, -7.453], [-6.502, 0.001, -5.624], [-8.087, 2.805, -5.537], [-3.252, 0.006, -5.544], [-4.86, 2.808, -5.512], [-6.487, 5.622, -5.534], [-0.008, 0.014, -5.543], [-1.6, 2.787, -5.585], [-3.213, 5.598, -5.517], [-8.087, -0.93, -4.885], [-1.599, 4.652, -4.89], [-4.883, -0.918, -4.903], [-6.476, 1.852, -4.892], [-8.102, 4.675, -4.893], [-3.252, 7.477, -4.898], [-3.229, 1.874, -4.895], [-4.861, 4.69, -4.893], [-8.097, -0.935, -2.929], [-1.619, 4.675, -2.929], [-4.858, -0.935, -2.929], [-6.478, 1.87, -2.929], [-8.097, 4.675, -2.929], [-3.239, 7.48, -2.929], [-3.239, 1.87, -2.929], [-4.858, 4.675, -2.929], [-6.478, 0.0, -2.296], [-8.097, 2.805, -2.296], [-3.239, 0.0, -2.296], [-4.858, 2.805, -2.296], [-6.478, 5.61, -2.296], [0.0, 0.0, -2.296], [-1.619, 2.805, -2.296], [-3.239, 5.61, -2.296], [-6.478, 0.0, -0.316], [-8.097, 2.805, -0.316], [-3.239, 0.0, -0.316], [-4.858, 2.805, -0.316], [-6.478, 5.61, -0.316], [0.0, 0.0, -0.316], [-1.619, 2.805, -0.316], [-3.239, 5.61, -0.316], [-8.097, -0.935, 0.316], [-1.619, 4.675, 0.316], [-4.858, -0.935, 0.316], [-6.478, 1.87, 0.316], [-8.097, 4.675, 0.316], [-3.239, 7.48, 0.316], [-3.239, 1.87, 0.316], [-4.858, 4.675, 0.316], [-8.097, -0.935, 2.296], [-1.619, 4.675, 2.296], [-4.858, -0.935, 2.296], [-6.478, 1.87, 2.296], [-8.097, 4.675, 2.296], [-3.239, 7.48, 2.296], [-3.239, 1.87, 2.296], [-4.858, 4.675, 2.296], [-6.478, 0.0, 2.929], [-8.097, 2.805, 2.929], [-3.239, 0.0, 2.929], [-4.858, 2.805, 2.929], [-6.478, 5.61, 2.929], [0.0, 0.0, 2.929], [-1.619, 2.805, 2.929], [-3.239, 5.61, 2.929], [-6.514, -0.004, 4.942], [-8.106, 2.814, 4.927], [-3.265, 0.009, 4.953], [-4.868, 2.836, 4.988], [-6.47, 5.603, 4.92], [0.016, -0.014, 4.904], [-1.643, 2.792, 4.927], [-3.189, 5.6, 4.918], [-8.143, -0.966, 5.693], [-1.568, 4.649, 5.559], [-4.889, -0.947, 5.515], [-6.512, 1.883, 5.539], [-8.084, 4.66, 5.55], [-3.244, 7.488, 5.21], [-3.256, 1.878, 5.554], [-4.843, 4.717, 5.682], [-6.695, -0.144, 7.708], [-4.925, 2.571, 8.025], [-3.473, 5.47, 7.678], [-6.21, 5.46, 7.763], [-8.079, -2.516, 7.829], [-4.913, -0.967, 7.559], [-8.101, 4.748, 7.572], [-1.665, 4.647, 7.63], [-6.655, 1.812, 7.592], [-3.218, 1.769, 7.646], [-1.415, 2.668, 7.8], [-8.201, 2.931, 8.377], [-3.376, -0.072, 8.342], [-5.417, 4.092, 9.018], [-3.053, 7.44, 8.606], [-8.006, -0.784, 9.059], [-3.435, 7.17, 10.314], [-5.134, 4.463, 10.656], [-7.961, -0.416, 10.735], [-3.439, -0.515, 10.346], [-8.516, 3.431, 10.486], [-1.457, 3.272, 11.002], [-6.508, 5.572, 11.033], [-3.731, 5.499, 10.915], [-7.056, 1.04, 11.272], [-7.444, -1.946, 11.473], [-4.624, 3.002, 11.564], [-8.078, 4.863, 11.502], [-8.645, 2.007, 11.601], [-4.372, -1.179, 11.706], [-2.687, 7.457, 11.91], [-2.858, 2.883, 12.125], [-5.808, 1.792, 12.394], [-3.392, 5.971, 12.723], [-0.411, 0.392, 12.877], [-4.077, 0.592, 13.637], [-7.742, 2.953, 13.699], [-1.877, 4.478, 13.812], [-7.885, 5.367, 14.0], [-1.85, 1.881, 14.007], [-5.543, 6.54, 13.915], [-5.908, 1.773, 14.924], [-5.828, -0.767, 15.06], [-8.154, 0.606, 15.077], [-3.68, 2.984, 15.085], [-5.982, 4.309, 15.059], [-1.514, 6.721, 15.164], [-2.254, -0.342, 15.203], [-8.074, -1.934, 15.215], [-3.732, 5.51, 15.138], [-1.792, 1.887, 16.514], [-7.669, 2.837, 16.318], [-5.559, 6.51, 16.416], [-4.172, 0.765, 16.391], [-1.97, 4.499, 16.461], [-7.903, 5.414, 16.538], [-3.768, 5.713, 17.762], [-8.172, -1.96, 17.797], [-6.08, 1.737, 17.717], [-3.406, 2.814, 17.924], [-9.087, 3.615, 18.024], [-5.392, -1.006, 17.965], [-2.7, -0.0, 18.194], [-8.679, 0.748, 18.149], [-6.341, 4.56, 18.152], [-2.375, 4.743, 19.471], [-8.279, 5.65, 19.475], [-4.563, 1.014, 19.516], [-4.731, 3.624, 19.65], [-2.591, 7.354, 19.512], [-6.906, -0.125, 19.472]]}, "structure_relaxed_in_r2scan": {"lattice_angstrom": [[-1.619, 8.415, 0.0], [-8.097, -2.805, 0.0], [-4.716, 2.353, 36.3]], "species": ["Cu", "Al", "Al", "Al", "Al", "Cu", "Al", "Al", "Cu", "Cu", "Cu", "Cu", "Cu", "Cu", "Cu", "Al", "Al", "Al", "Al", "Al", "Al", "Al", "Al", "Al", "O", "O", "O", "O", "O", "O", "O", "O", "Al", "Zn", "Zn", "Zn", "Zn", "Zn", "Zn", "Zn", "O", "O", "O", "O", "O", "O", "O", "O", "Zn", "Zn", "Zn", "Zn", "Zn", "Zn", "Zn", "Zn", "O", "O", "O", "O", "O", "O", "O", "O", "Zn", "Zn", "Zn", "Zn", "Zn", "Zn", "Zn", "Zn", "O", "O", "O", "O", "O", "O", "O", "O", "Zn", "Zn", "Zn", "Zn", "Zn", "Zn", "Zn", "Zn", "O", "O", "O", "O", "O", "O", "O", "O", "Zn", "Zn", "Zn", "Zn", "Zn", "Zn", "Zn", "Zn", "O", "O", "O", "O", "O", "O", "O", "O", "Zn", "Zn", "Zn", "Zn", "Zn", "Zn", "Zn", "Zn", "O", "O", "O", "O", "O", "O", "O", "O", "Zn", "Zn", "Zn", "Zn", "Zn", "Zn", "Zn", "Zn", "Zn", "Zn", "Zn", "Zn", "Zn", "O", "O", "O", "O", "O", "Zn", "Zn", "Zn", "O", "O", "O", "Al", "Al", "Al", "O", "O", "O", "O", "O", "O", "O", "O", "Al", "Al", "Al", "O", "Al", "Al", "Al", "Al", "Cu", "Cu", "Cu", "Cu", "Cu", "Cu", "Cu", "Al", "Al", "Al", "Al", "Al", "Al", "Cu", "Cu", "Cu", "Cu", "Cu", "Cu", "Cu", "Cu", "Al", "Al", "Al", "Al", "Al", "Al", "Al", "Al", "Al", "Cu", "Cu", "Cu", "Cu", "Cu", "Cu"], "cartesian_positions_angstrom": [[-5.566, 6.957, -15.547], [-7.58, 0.669, -15.506], [-1.657, -0.231, -15.51], [-5.446, 4.352, -15.522], [-1.87, 4.831, -15.527], [-1.793, 2.309, -15.462], [-4.082, 1.134, -15.478], [-7.837, 5.786, -15.495], [-7.733, 3.234, -15.462], [-3.74, 5.902, -14.34], [-5.63, -0.47, -14.05], [-3.592, 3.306, -14.022], [-1.411, 7.122, -13.995], [-5.989, 2.163, -13.963], [-8.091, -1.443, -13.967], [-5.352, 6.82, -12.936], [-7.32, 0.534, -12.64], [-1.793, 2.555, -12.638], [-7.907, 3.157, -12.634], [-4.18, 1.017, -12.581], [-7.857, 5.976, -12.56], [-2.454, 5.214, -12.53], [-1.359, -0.132, -12.526], [-5.336, 4.075, -12.517], [-7.36, 0.419, -10.859], [-5.016, 3.497, -10.819], [-4.593, 0.865, -10.824], [-2.817, 5.456, -10.788], [-0.741, 0.034, -10.792], [-7.968, 3.041, -10.776], [-6.435, -1.978, -10.775], [-1.678, 2.56, -10.732], [-8.125, -1.115, -10.269], [-6.282, 1.975, -10.177], [-4.61, -1.052, -10.192], [-1.218, 4.483, -10.112], [-3.467, 2.255, -10.043], [-8.392, 4.702, -9.988], [-3.611, 7.236, -9.982], [-4.817, 5.202, -9.986], [-8.105, -1.006, -8.448], [-6.446, 1.896, -8.214], [-1.523, 4.624, -8.174], [-4.9, -0.914, -8.204], [-3.263, 1.912, -8.146], [-8.128, 4.689, -8.095], [-4.83, 4.714, -8.075], [-3.257, 7.453, -8.069], [-6.514, 0.011, -7.614], [-1.586, 2.755, -7.542], [-3.292, 0.014, -7.514], [-6.48, 5.657, -7.491], [-8.044, 2.802, -7.484], [-3.142, 5.56, -7.466], [-0.044, 0.019, -7.48], [-4.882, 2.842, -7.457], [-6.504, 0.001, -5.632], [-8.086, 2.805, -5.533], [-3.254, 0.007, -5.55], [-4.86, 2.808, -5.511], [-6.487, 5.623, -5.534], [-0.009, 0.015, -5.54], [-1.601, 2.786, -5.588], [-3.212, 5.598, -5.515], [-8.085, -0.927, -4.887], [-1.598, 4.652, -4.892], [-4.885, -0.915, -4.906], [-6.474, 1.85, -4.895], [-8.102, 4.678, -4.896], [-3.255, 7.48, -4.901], [-3.228, 1.874, -4.898], [-4.861, 4.691, -4.895], [-8.097, -0.935, -2.929], [-1.619, 4.675, -2.929], [-4.858, -0.935, -2.929], [-6.478, 1.87, -2.929], [-8.097, 4.675, -2.929], [-3.239, 7.48, -2.929], [-3.239, 1.87, -2.929], [-4.858, 4.675, -2.929], [-6.478, 0.0, -2.296], [-8.097, 2.805, -2.296], [-3.239, 0.0, -2.296], [-4.858, 2.805, -2.296], [-6.478, 5.61, -2.296], [0.0, 0.0, -2.296], [-1.619, 2.805, -2.296], [-3.239, 5.61, -2.296], [-6.478, 0.0, -0.316], [-8.097, 2.805, -0.316], [-3.239, 0.0, -0.316], [-4.858, 2.805, -0.316], [-6.478, 5.61, -0.316], [0.0, 0.0, -0.316], [-1.619, 2.805, -0.316], [-3.239, 5.61, -0.316], [-8.097, -0.935, 0.316], [-1.619, 4.675, 0.316], [-4.858, -0.935, 0.316], [-6.478, 1.87, 0.316], [-8.097, 4.675, 0.316], [-3.239, 7.48, 0.316], [-3.239, 1.87, 0.316], [-4.858, 4.675, 0.316], [-8.097, -0.935, 2.296], [-1.619, 4.675, 2.296], [-4.858, -0.935, 2.296], [-6.478, 1.87, 2.296], [-8.097, 4.675, 2.296], [-3.239, 7.48, 2.296], [-3.239, 1.87, 2.296], [-4.858, 4.675, 2.296], [-6.478, 0.0, 2.929], [-8.097, 2.805, 2.929], [-3.239, 0.0, 2.929], [-4.858, 2.805, 2.929], [-6.478, 5.61, 2.929], [0.0, 0.0, 2.929], [-1.619, 2.805, 2.929], [-3.239, 5.61, 2.929], [-6.52, -0.007, 4.945], [-8.105, 2.812, 4.923], [-3.251, 0.002, 4.955], [-4.864, 2.849, 5.001], [-6.457, 5.599, 4.936], [0.026, -0.016, 4.891], [-1.633, 2.788, 4.939], [-3.174, 5.604, 4.9], [-8.15, -0.988, 5.728], [-1.562, 4.649, 5.571], [-4.884, -0.939, 5.516], [-6.51, 1.884, 5.543], [-8.081, 4.656, 5.556], [-3.23, 7.489, 5.274], [-3.252, 1.872, 5.566], [-4.819, 4.737, 5.687], [-6.679, -0.124, 7.723], [-4.936, 2.6, 7.998], [-3.448, 5.557, 7.657], [-6.262, 5.488, 7.824], [-8.107, -2.531, 7.836], [-4.913, -0.976, 7.565], [-8.108, 4.752, 7.572], [-1.661, 4.673, 7.633], [-6.671, 1.825, 7.602], [-3.226, 1.784, 7.675], [-1.47, 2.722, 7.894], [-8.209, 2.958, 8.426], [-3.38, -0.059, 8.374], [-5.48, 4.106, 8.99], [-3.023, 7.429, 8.634], [-8.034, -0.776, 9.02], [-3.455, 7.157, 10.327], [-5.176, 4.475, 10.638], [-7.994, -0.42, 10.721], [-3.452, -0.531, 10.327], [-8.522, 3.406, 10.469], [-1.483, 3.242, 10.962], [-6.543, 5.593, 10.988], [-3.759, 5.483, 10.858], [-7.092, 1.037, 11.227], [-7.488, -1.965, 11.414], [-4.662, 2.998, 11.512], [-8.085, 4.845, 11.509], [-8.68, 1.993, 11.627], [-4.378, -1.154, 11.739], [-2.704, 7.432, 11.911], [-2.883, 2.924, 12.146], [-5.807, 1.744, 12.353], [-3.425, 5.932, 12.703], [-0.417, 0.374, 12.869], [-4.099, 0.599, 13.617], [-7.725, 2.952, 13.703], [-1.895, 4.49, 13.795], [-7.893, 5.363, 13.965], [-1.863, 1.858, 13.984], [-5.524, 6.524, 13.92], [-5.902, 1.782, 14.9], [-5.814, -0.778, 15.041], [-8.167, 0.614, 15.022], [-3.653, 2.987, 15.09], [-5.973, 4.318, 15.03], [-1.489, 6.71, 15.149], [-2.271, -0.335, 15.161], [-8.063, -1.926, 15.188], [-3.716, 5.528, 15.155], [-1.766, 1.862, 16.499], [-7.644, 2.825, 16.324], [-5.526, 6.528, 16.435], [-4.181, 0.769, 16.338], [-1.966, 4.494, 16.439], [-7.912, 5.42, 16.512], [-3.784, 5.642, 17.801], [-8.168, -1.973, 17.803], [-6.024, 1.768, 17.74], [-3.343, 2.791, 17.938], [-9.09, 3.622, 18.017], [-5.394, -0.995, 17.96], [-2.701, -0.032, 18.157], [-8.635, 0.753, 18.113], [-6.369, 4.582, 18.163], [-2.319, 4.733, 19.486], [-8.252, 5.652, 19.478], [-4.517, 1.009, 19.539], [-4.711, 3.644, 19.619], [-2.59, 7.356, 19.517], [-6.897, -0.113, 19.474]]}}, {"contact_face": "(110)", "contact_strains_percent": [5.5, -5.4], "area_angstrom2": 36.3, "formula": "Al19Cu15O41Zn35", "electron_barrier_eV": -1.06, "hole_barrier_eV": 3.56, "interface_energy_J_per_m2": -2.66, "rough_electron_barrier_at_the_opposite_face_eV": -0.05, "depth_of_the_deepest_atom_whose_bonding_differs_from_the_bulks_angstrom": 5.5, "k_mesh": [6, 6, 1], "largest_force_eV_per_angstrom": 0.061, "relaxation_settled": true, "thickest_mixed_layer_angstrom": 2.6, "contact_atoms": 34, "contact_atoms_over_3.6_angstrom_from_the_semiconductors": 18, "structure_from_the_learned_potential": {"lattice_angstrom": [[6.478, 0.0, 0.0], [-3.239, 5.61, 0.0], [1.471, 1.526, 38.523]], "species": ["Cu", "Al", "Cu", "Al", "Cu", "Al", "O", "Al", "O", "O", "O", "O", "Zn", "Zn", "Zn", "Al", "O", "O", "O", "O", "Zn", "Zn", "Zn", "Zn", "O", "O", "O", "O", "Zn", "Zn", "Zn", "Zn", "O", "O", "O", "O", "Zn", "Zn", "Zn", "Zn", "O", "O", "O", "O", "Zn", "Zn", "Zn", "Zn", "O", "O", "O", "O", "Zn", "Zn", "Zn", "Zn", "O", "O", "O", "O", "Zn", "Zn", "Zn", "Zn", "Zn", "Zn", "O", "O", "Zn", "Zn", "O", "O", "O", "Zn", "O", "Zn", "Zn", "Zn", "O", "O", "Al", "Al", "O", "O", "O", "O", "Al", "Al", "Cu", "Cu", "Cu", "Al", "Cu", "Al", "Al", "Al", "Cu", "Al", "Cu", "Cu", "Cu", "Al", "Cu", "Al", "Al", "Al", "Cu", "Al", "Cu", "Cu"], "cartesian_positions_angstrom": [[1.65, 4.435, -14.606], [3.058, 2.448, -14.395], [5.346, 1.174, -14.229], [-2.505, 5.229, -13.646], [0.549, 2.74, -13.348], [0.134, 5.494, -12.69], [3.502, 1.755, -12.694], [-1.607, 2.939, -12.4], [0.211, 5.464, -10.804], [-1.592, 2.84, -10.623], [3.121, 5.544, -10.493], [1.638, 2.932, -10.519], [3.212, 1.864, -10.145], [0.071, 1.839, -10.119], [-1.632, 4.747, -10.084], [1.676, 4.632, -10.062], [1.588, 4.685, -8.261], [3.25, 1.851, -8.174], [-1.602, 4.689, -8.138], [0.0, 1.873, -8.132], [1.625, 2.787, -7.523], [4.863, 2.804, -7.512], [-0.002, 0.011, -7.515], [3.235, 0.012, -7.469], [-0.008, -0.003, -5.558], [4.856, 2.808, -5.547], [0.004, 5.61, -5.53], [1.623, 2.811, -5.564], [1.623, 4.67, -4.888], [3.239, 1.878, -4.893], [-1.627, 4.673, -4.895], [0.0, 1.872, -4.902], [1.619, 4.675, -2.929], [3.239, 1.87, -2.929], [-1.619, 4.675, -2.929], [0.0, 1.87, -2.929], [0.0, 0.0, -2.296], [4.858, 2.805, -2.296], [0.0, 5.61, -2.296], [1.619, 2.805, -2.296], [0.0, 0.0, -0.316], [4.858, 2.805, -0.316], [0.0, 5.61, -0.316], [1.619, 2.805, -0.316], [1.619, 4.675, 0.316], [3.239, 1.87, 0.316], [-1.619, 4.675, 0.316], [0.0, 1.87, 0.316], [1.619, 4.675, 2.296], [3.239, 1.87, 2.296], [-1.619, 4.675, 2.296], [0.0, 1.87, 2.296], [0.0, 0.0, 2.929], [4.858, 2.805, 2.929], [0.0, 5.61, 2.929], [1.619, 2.805, 2.929], [-0.004, 0.02, 4.91], [4.858, 2.805, 4.918], [-0.0, 5.622, 4.91], [1.615, 2.771, 4.982], [1.62, 4.662, 5.272], [3.271, 1.876, 5.59], [-1.621, 4.664, 5.723], [-0.038, 1.88, 5.609], [3.407, 5.232, 7.73], [-0.185, 5.235, 7.757], [3.262, 1.638, 7.606], [-0.031, 1.648, 7.645], [4.833, 2.526, 8.374], [1.631, 2.482, 8.251], [1.616, 4.504, 8.364], [-1.638, 4.469, 8.897], [1.65, 2.321, 10.341], [-1.585, 4.18, 10.786], [4.843, 2.215, 10.49], [1.626, 4.325, 10.39], [0.045, 1.413, 10.797], [3.205, 1.477, 11.169], [-0.035, -0.458, 11.351], [0.088, 5.051, 11.355], [3.237, 5.016, 13.155], [-0.016, 5.085, 13.186], [2.911, 1.294, 13.14], [1.639, 4.07, 13.39], [-1.627, 4.371, 13.481], [0.123, 1.131, 13.73], [1.663, 2.265, 13.965], [-0.12, 1.088, 15.596], [-1.423, 4.839, 15.559], [0.48, 3.395, 16.089], [2.306, 1.882, 16.336], [3.981, 0.141, 16.536], [2.785, 4.418, 16.756], [-1.744, 2.801, 17.05], [1.411, 0.047, 17.784], [1.275, 3.044, 18.333], [3.282, 1.408, 18.635], [5.269, 0.094, 19.096], [3.658, 3.922, 19.257], [-0.855, 2.524, 19.54], [1.084, 1.081, 20.036], [-0.512, 4.902, 20.264], [1.483, 3.594, 20.725], [3.592, 2.056, 21.003], [3.318, 4.944, 21.594], [-0.194, 2.154, 21.96], [1.98, 0.654, 22.395], [0.662, 4.8, 22.937], [2.468, 3.105, 23.039], [4.302, 1.565, 23.315]]}, "structure_relaxed_in_r2scan": {"lattice_angstrom": [[6.478, 0.0, 0.0], [-3.239, 5.61, 0.0], [1.468, 1.553, 38.543]], "species": ["Cu", "Al", "Cu", "Al", "Cu", "Al", "O", "Al", "O", "O", "O", "O", "Zn", "Zn", "Zn", "Al", "O", "O", "O", "O", "Zn", "Zn", "Zn", "Zn", "O", "O", "O", "O", "Zn", "Zn", "Zn", "Zn", "O", "O", "O", "O", "Zn", "Zn", "Zn", "Zn", "O", "O", "O", "O", "Zn", "Zn", "Zn", "Zn", "O", "O", "O", "O", "Zn", "Zn", "Zn", "Zn", "O", "O", "O", "O", "Zn", "Zn", "Zn", "Zn", "Zn", "Zn", "O", "O", "Zn", "Zn", "O", "O", "O", "Zn", "O", "Zn", "Zn", "Zn", "O", "O", "Al", "Al", "O", "O", "O", "O", "Al", "Al", "Cu", "Cu", "Cu", "Al", "Cu", "Al", "Al", "Al", "Cu", "Al", "Cu", "Cu", "Cu", "Al", "Cu", "Al", "Al", "Al", "Cu", "Al", "Cu", "Cu"], "cartesian_positions_angstrom": [[1.629, 4.444, -14.626], [3.034, 2.447, -14.321], [5.352, 1.165, -14.249], [-2.494, 5.208, -13.702], [0.527, 2.737, -13.383], [0.157, 5.501, -12.698], [3.46, 1.771, -12.628], [-1.614, 2.944, -12.403], [0.213, 5.459, -10.795], [-1.588, 2.851, -10.619], [3.127, 5.546, -10.48], [1.642, 2.935, -10.462], [3.221, 1.86, -10.166], [0.068, 1.849, -10.126], [-1.624, 4.748, -10.079], [1.678, 4.638, -10.055], [1.588, 4.697, -8.252], [3.256, 1.85, -8.173], [-1.601, 4.692, -8.123], [-0.002, 1.877, -8.12], [1.631, 2.791, -7.544], [4.861, 2.805, -7.516], [-0.001, 0.015, -7.521], [3.238, 0.018, -7.469], [-0.007, -0.002, -5.554], [4.857, 2.808, -5.54], [0.006, 5.611, -5.522], [1.625, 2.813, -5.568], [1.625, 4.67, -4.895], [3.238, 1.881, -4.901], [-1.626, 4.675, -4.903], [0.004, 1.874, -4.913], [1.619, 4.675, -2.929], [3.239, 1.87, -2.929], [-1.619, 4.675, -2.929], [0.0, 1.87, -2.929], [0.0, 0.0, -2.296], [4.858, 2.805, -2.296], [0.0, 5.61, -2.296], [1.619, 2.805, -2.296], [0.0, 0.0, -0.316], [4.858, 2.805, -0.316], [0.0, 5.61, -0.316], [1.619, 2.805, -0.316], [1.619, 4.675, 0.316], [3.239, 1.87, 0.316], [-1.619, 4.675, 0.316], [0.0, 1.87, 0.316], [1.619, 4.675, 2.296], [3.239, 1.87, 2.296], [-1.619, 4.675, 2.296], [0.0, 1.87, 2.296], [0.0, 0.0, 2.929], [4.858, 2.805, 2.929], [0.0, 5.61, 2.929], [1.619, 2.805, 2.929], [-0.033, 0.029, 4.892], [4.85, 2.817, 4.928], [-0.01, 5.61, 4.917], [1.613, 2.766, 4.977], [1.611, 4.651, 5.3], [3.266, 1.867, 5.597], [-1.65, 4.673, 5.69], [-0.044, 1.88, 5.615], [3.412, 5.24, 7.742], [-0.128, 5.26, 7.826], [3.272, 1.637, 7.611], [-0.024, 1.652, 7.634], [4.848, 2.491, 8.416], [1.635, 2.474, 8.279], [1.645, 4.501, 8.385], [-1.609, 4.449, 8.854], [1.658, 2.303, 10.342], [-1.577, 4.188, 10.783], [4.852, 2.209, 10.473], [1.651, 4.312, 10.413], [0.054, 1.428, 10.877], [3.222, 1.47, 11.193], [-0.024, -0.462, 11.343], [0.105, 5.036, 11.337], [3.262, 4.999, 13.152], [-0.0, 5.053, 13.174], [2.953, 1.264, 13.136], [1.661, 4.055, 13.376], [-1.607, 4.336, 13.421], [0.152, 1.114, 13.718], [1.723, 2.233, 13.992], [-0.112, 1.082, 15.597], [-1.459, 4.823, 15.57], [0.451, 3.402, 16.088], [2.285, 1.9, 16.349], [3.969, 0.143, 16.513], [2.764, 4.415, 16.757], [-1.794, 2.778, 17.004], [1.408, 0.05, 17.781], [1.284, 3.042, 18.337], [3.284, 1.411, 18.65], [5.27, 0.091, 19.112], [3.671, 3.93, 19.253], [-0.867, 2.534, 19.543], [1.066, 1.105, 20.034], [-0.526, 4.926, 20.236], [1.455, 3.599, 20.745], [3.579, 2.089, 21.011], [3.325, 4.965, 21.602], [-0.208, 2.172, 21.961], [1.988, 0.694, 22.38], [0.654, 4.834, 22.963], [2.472, 3.14, 23.028], [4.314, 1.625, 23.341]]}}, {"contact_face": "(20-1)", "contact_strains_percent": [4.1, -4.5], "area_angstrom2": 72.7, "formula": "Al38Cu30O74Zn64", "electron_barrier_eV": -0.5, "hole_barrier_eV": 3.0, "interface_energy_J_per_m2": -2.43, "rough_electron_barrier_at_the_opposite_face_eV": -0.3, "depth_of_the_deepest_atom_whose_bonding_differs_from_the_bulks_angstrom": 5.5, "k_mesh": [4, 2, 1], "largest_force_eV_per_angstrom": 0.066, "relaxation_settled": true, "thickest_mixed_layer_angstrom": 1.4, "contact_atoms": 68, "contact_atoms_over_3.6_angstrom_from_the_semiconductors": 34, "structure_from_the_learned_potential": {"lattice_angstrom": [[-6.478, 0.0, 0.0], [3.239, -11.219, 0.0], [0.792, 2.142, 35.721]], "species": ["Al", "Al", "Al", "Cu", "Al", "Cu", "Al", "Al", "Cu", "Cu", "Cu", "Cu", "Cu", "Cu", "Cu", "Al", "Al", "Al", "Al", "Al", "O", "Al", "Al", "Al", "O", "O", "O", "O", "O", "O", "O", "O", "Zn", "Zn", "Zn", "Zn", "Zn", "Zn", "Zn", "Zn", "O", "O", "O", "O", "O", "O", "O", "O", "Zn", "Zn", "Zn", "Zn", "Zn", "Zn", "Zn", "Zn", "O", "O", "O", "O", "O", "O", "O", "O", "Zn", "Zn", "Zn", "Zn", "Zn", "Zn", "Zn", "Zn", "O", "O", "O", "O", "O", "O", "O", "O", "Zn", "Zn", "Zn", "Zn", "Zn", "Zn", "Zn", "Zn", "O", "O", "O", "O", "O", "O", "O", "O", "Zn", "Zn", "Zn", "Zn", "Zn", "Zn", "Zn", "Zn", "O", "O", "O", "O", "O", "O", "O", "O", "Zn", "Zn", "Zn", "Zn", "Zn", "Zn", "Zn", "Zn", "O", "O", "O", "O", "O", "O", "O", "O", "Zn", "Zn", "Zn", "Zn", "Zn", "Zn", "Zn", "Zn", "Zn", "Zn", "Zn", "Zn", "O", "O", "O", "O", "O", "O", "Zn", "O", "Zn", "Zn", "Zn", "O", "Al", "Al", "O", "O", "O", "O", "O", "O", "Al", "O", "Al", "O", "Al", "O", "Al", "Al", "Al", "Al", "Cu", "Cu", "Cu", "Cu", "Cu", "Cu", "Cu", "Cu", "Al", "Al", "Al", "Al", "Al", "Al", "Cu", "Cu", "Cu", "Cu", "Cu", "Cu", "Cu", "Al", "Al", "Al", "Al", "Al", "Al", "Al", "Al", "Al", "Cu", "Cu", "Cu", "Cu", "Cu", "Cu"], "cartesian_positions_angstrom": [[-2.72, -11.032, -15.577], [-4.915, -3.552, -15.574], [-2.013, -2.663, -15.538], [-2.935, -4.979, -15.472], [-0.95, -6.362, -15.492], [-1.85, -8.683, -15.478], [0.096, -10.14, -15.448], [-3.847, -7.285, -15.422], [-4.012, -1.259, -15.316], [2.326, -9.46, -14.283], [-1.723, -0.561, -14.197], [0.206, -1.992, -14.187], [0.27, -7.963, -14.135], [-0.763, -4.308, -14.09], [1.514, -5.525, -14.027], [-1.757, -8.5, -12.738], [-4.677, -3.1, -12.745], [-2.91, -5.444, -12.712], [-1.909, -2.65, -12.698], [-3.139, -11.193, -12.686], [-1.558, -10.328, -12.668], [-3.36, -0.134, -12.617], [2.034, -7.878, -12.558], [-0.271, -6.083, -12.554], [-4.918, -2.883, -10.904], [-1.612, -2.75, -10.876], [-0.044, -0.028, -10.868], [-1.609, -8.431, -10.834], [1.69, -8.311, -10.807], [-3.176, -5.529, -10.817], [-3.209, -0.03, -10.8], [-0.022, -5.704, -10.78], [-0.06, -3.789, -10.185], [0.045, -9.316, -10.18], [-4.888, -0.996, -10.158], [-3.218, -9.374, -10.12], [-3.239, -3.681, -10.116], [1.68, -6.435, -10.065], [-1.674, -6.601, -10.061], [-1.608, -0.939, -10.069], [-0.014, -3.747, -8.23], [0.019, -9.349, -8.226], [-4.864, -0.944, -8.224], [-3.23, -9.359, -8.187], [-3.242, -3.723, -8.182], [1.632, -6.527, -8.142], [-1.625, -6.552, -8.137], [-1.614, -0.937, -8.149], [-0.013, -11.214, -7.524], [-4.882, -2.81, -7.518], [1.626, -8.417, -7.512], [-1.6, -8.437, -7.502], [-0.003, -5.6, -7.496], [-1.612, -2.813, -7.494], [-6.466, -0.004, -7.493], [-3.23, -5.588, -7.473], [-1.615, -8.419, -5.554], [-3.238, -5.603, -5.532], [-4.864, -2.802, -5.569], [1.62, -8.415, -5.56], [-0.0, -5.605, -5.549], [-1.62, -2.803, -5.549], [-0.005, -11.218, -5.571], [0.002, 0.001, -5.549], [-3.238, -9.347, -4.892], [1.617, -6.548, -4.892], [-0.001, -3.738, -4.888], [0.004, -9.354, -4.892], [-1.617, -6.548, -4.892], [-3.245, -3.731, -4.889], [-4.856, -0.936, -4.891], [-1.625, -0.931, -4.895], [-3.239, -9.35, -2.929], [1.619, -6.545, -2.929], [0.0, -3.74, -2.929], [0.0, -9.35, -2.929], [-1.619, -6.545, -2.929], [-3.239, -3.74, -2.929], [-4.858, -0.935, -2.929], [-1.619, -0.935, -2.929], [-1.619, -8.415, -2.296], [-3.239, -5.61, -2.296], [-4.858, -2.805, -2.296], [1.619, -8.415, -2.296], [0.0, -5.61, -2.296], [-1.619, -2.805, -2.296], [0.0, -11.219, -2.296], [0.0, 0.0, -2.296], [-1.619, -8.415, -0.316], [-3.239, -5.61, -0.316], [-4.858, -2.805, -0.316], [1.619, -8.415, -0.316], [0.0, -5.61, -0.316], [-1.619, -2.805, -0.316], [0.0, -11.219, -0.316], [0.0, 0.0, -0.316], [-3.239, -9.35, 0.316], [1.619, -6.545, 0.316], [0.0, -3.74, 0.316], [0.0, -9.35, 0.316], [-1.619, -6.545, 0.316], [-3.239, -3.74, 0.316], [-4.858, -0.935, 0.316], [-1.619, -0.935, 0.316], [-3.239, -9.35, 2.296], [1.619, -6.545, 2.296], [0.0, -3.74, 2.296], [0.0, -9.35, 2.296], [-1.619, -6.545, 2.296], [-3.239, -3.74, 2.296], [-4.858, -0.935, 2.296], [-1.619, -0.935, 2.296], [-1.619, -8.415, 2.929], [-3.239, -5.61, 2.929], [-4.858, -2.805, 2.929], [1.619, -8.415, 2.929], [0.0, -5.61, 2.929], [-1.619, -2.805, 2.929], [0.0, -11.219, 2.929], [0.0, 0.0, 2.929], [-1.657, -8.412, 5.004], [-3.276, -5.531, 5.006], [-4.809, -2.779, 4.958], [1.6, -8.384, 4.962], [0.011, -5.601, 4.955], [-1.654, -2.861, 4.972], [0.068, -11.241, 4.875], [-0.025, -0.043, 4.877], [-3.307, -9.423, 5.478], [1.618, -6.525, 5.594], [0.034, -3.697, 5.23], [-0.014, -9.384, 5.269], [-1.647, -6.484, 5.474], [-3.26, -3.674, 5.783], [-4.843, -0.886, 5.684], [-1.603, -1.001, 5.565], [-3.521, -0.395, 7.673], [-1.686, -8.529, 7.718], [-6.205, -0.311, 7.688], [-3.216, -5.639, 8.034], [-1.636, -6.621, 7.494], [-3.298, -9.523, 7.519], [-1.591, -1.07, 7.59], [1.615, -6.608, 7.644], [-3.176, -3.721, 7.937], [-0.131, -9.549, 8.246], [1.717, -8.492, 8.211], [-4.941, -1.201, 8.984], [-1.542, -2.701, 8.71], [-0.042, -5.914, 8.408], [-4.701, -3.188, 9.118], [-0.006, -4.061, 9.272], [-0.021, -9.572, 10.038], [-4.545, -0.96, 10.668], [1.398, -8.573, 10.174], [0.242, -11.198, 10.606], [-0.659, -6.414, 10.22], [-1.392, -2.04, 10.581], [-4.171, -2.598, 11.104], [-1.476, -9.04, 10.885], [-0.513, -4.767, 10.913], [-5.968, -0.137, 11.321], [-1.31, -0.442, 11.403], [-2.345, -4.5, 11.173], [-1.357, -7.355, 11.505], [-3.118, -7.053, 11.484], [-2.533, -2.797, 11.739], [1.852, -7.994, 11.765], [-2.361, -9.89, 12.282], [-3.544, -5.46, 12.168], [0.672, -5.963, 12.946], [1.819, -9.828, 13.306], [-0.503, -2.324, 13.451], [-0.137, -8.301, 13.44], [-2.397, -0.91, 13.538], [-1.26, -4.604, 13.485], [-4.686, -1.573, 14.569], [-2.495, -9.073, 14.563], [0.958, -3.906, 14.547], [-0.517, -10.465, 14.589], [-0.156, -0.182, 14.723], [-1.625, -6.761, 14.56], [2.002, -7.626, 14.629], [-2.77, -3.031, 14.7], [-3.578, -5.337, 14.587], [0.597, -6.031, 15.798], [1.673, -9.764, 15.89], [-0.448, -2.313, 15.972], [-0.446, -8.404, 16.018], [-2.626, -0.934, 16.055], [-1.526, -4.684, 16.039], [-2.534, -9.085, 17.133], [-4.705, -1.596, 17.153], [-3.625, -5.343, 17.143], [1.421, -7.804, 17.433], [-0.748, -0.325, 17.441], [0.367, -4.123, 17.422], [-1.083, -6.574, 17.688], [-0.01, -10.298, 17.76], [-2.187, -2.845, 17.725], [-3.171, -7.216, 18.85], [-2.114, -10.978, 18.861], [-4.277, -3.523, 18.896], [2.25, -9.589, 18.962], [0.075, -2.143, 18.928], [1.173, -5.881, 18.989]]}, "structure_relaxed_in_r2scan": {"lattice_angstrom": [[-6.478, 0.0, 0.0], [3.239, -11.219, 0.0], [0.752, 2.141, 35.761]], "species": ["Al", "Al", "Al", "Cu", "Al", "Cu", "Al", "Al", "Cu", "Cu", "Cu", "Cu", "Cu", "Cu", "Cu", "Al", "Al", "Al", "Al", "Al", "O", "Al", "Al", "Al", "O", "O", "O", "O", "O", "O", "O", "O", "Zn", "Zn", "Zn", "Zn", "Zn", "Zn", "Zn", "Zn", "O", "O", "O", "O", "O", "O", "O", "O", "Zn", "Zn", "Zn", "Zn", "Zn", "Zn", "Zn", "Zn", "O", "O", "O", "O", "O", "O", "O", "O", "Zn", "Zn", "Zn", "Zn", "Zn", "Zn", "Zn", "Zn", "O", "O", "O", "O", "O", "O", "O", "O", "Zn", "Zn", "Zn", "Zn", "Zn", "Zn", "Zn", "Zn", "O", "O", "O", "O", "O", "O", "O", "O", "Zn", "Zn", "Zn", "Zn", "Zn", "Zn", "Zn", "Zn", "O", "O", "O", "O", "O", "O", "O", "O", "Zn", "Zn", "Zn", "Zn", "Zn", "Zn", "Zn", "Zn", "O", "O", "O", "O", "O", "O", "O", "O", "Zn", "Zn", "Zn", "Zn", "Zn", "Zn", "Zn", "Zn", "Zn", "Zn", "Zn", "Zn", "O", "O", "O", "O", "O", "O", "Zn", "O", "Zn", "Zn", "Zn", "O", "Al", "Al", "O", "O", "O", "O", "O", "O", "Al", "O", "Al", "O", "Al", "O", "Al", "Al", "Al", "Al", "Cu", "Cu", "Cu", "Cu", "Cu", "Cu", "Cu", "Cu", "Al", "Al", "Al", "Al", "Al", "Al", "Cu", "Cu", "Cu", "Cu", "Cu", "Cu", "Cu", "Al", "Al", "Al", "Al", "Al", "Al", "Al", "Al", "Al", "Cu", "Cu", "Cu", "Cu", "Cu", "Cu"], "cartesian_positions_angstrom": [[-2.706, -11.032, -15.564], [-4.915, -3.576, -15.521], [-2.023, -2.683, -15.52], [-2.935, -4.996, -15.491], [-0.959, -6.367, -15.504], [-1.836, -8.677, -15.546], [0.1, -10.144, -15.426], [-3.837, -7.3, -15.463], [-3.992, -1.262, -15.452], [2.332, -9.463, -14.299], [-1.741, -0.571, -14.166], [0.238, -1.973, -14.17], [0.261, -7.96, -14.155], [-0.742, -4.3, -14.081], [1.523, -5.59, -14.016], [-1.763, -8.528, -12.762], [-4.665, -3.101, -12.717], [-2.915, -5.374, -12.708], [-1.882, -2.664, -12.667], [-3.163, -11.147, -12.692], [-1.546, -10.356, -12.68], [-3.383, -0.2, -12.591], [2.064, -7.859, -12.593], [-0.302, -6.094, -12.569], [-4.925, -2.875, -10.881], [-1.603, -2.751, -10.848], [-0.049, -0.014, -10.873], [-1.603, -8.433, -10.856], [1.688, -8.3, -10.841], [-3.181, -5.52, -10.812], [-3.226, -0.037, -10.784], [-0.026, -5.719, -10.797], [-0.056, -3.809, -10.186], [0.049, -9.309, -10.2], [-4.907, -0.987, -10.148], [-3.217, -9.35, -10.134], [-3.242, -3.677, -10.112], [1.68, -6.436, -10.076], [-1.684, -6.605, -10.082], [-1.61, -0.927, -10.073], [-0.018, -3.752, -8.227], [0.02, -9.344, -8.237], [-4.872, -0.942, -8.214], [-3.232, -9.355, -8.197], [-3.244, -3.715, -8.176], [1.632, -6.523, -8.15], [-1.63, -6.555, -8.151], [-1.616, -0.931, -8.149], [-0.015, -11.206, -7.532], [-4.887, -2.811, -7.52], [1.625, -8.412, -7.521], [-1.6, -8.436, -7.514], [-0.008, -5.606, -7.505], [-1.612, -2.807, -7.499], [-6.471, 0.006, -7.496], [-3.229, -5.585, -7.484], [-1.613, -8.422, -5.554], [-3.236, -5.606, -5.532], [-4.864, -2.806, -5.561], [1.622, -8.418, -5.559], [0.0, -5.61, -5.547], [-1.618, -2.806, -5.544], [-0.004, -11.22, -5.568], [0.003, -0.0, -5.543], [-3.236, -9.347, -4.9], [1.62, -6.548, -4.901], [-0.0, -3.742, -4.895], [0.006, -9.354, -4.9], [-1.616, -6.551, -4.9], [-3.243, -3.732, -4.897], [-4.855, -0.937, -4.9], [-1.624, -0.932, -4.903], [-3.239, -9.35, -2.929], [1.619, -6.545, -2.929], [0.0, -3.74, -2.929], [0.0, -9.35, -2.929], [-1.619, -6.545, -2.929], [-3.239, -3.74, -2.929], [-4.858, -0.935, -2.929], [-1.619, -0.935, -2.929], [-1.619, -8.415, -2.296], [-3.239, -5.61, -2.296], [-4.858, -2.805, -2.296], [1.619, -8.415, -2.296], [0.0, -5.61, -2.296], [-1.619, -2.805, -2.296], [0.0, -11.219, -2.296], [0.0, 0.0, -2.296], [-1.619, -8.415, -0.316], [-3.239, -5.61, -0.316], [-4.858, -2.805, -0.316], [1.619, -8.415, -0.316], [0.0, -5.61, -0.316], [-1.619, -2.805, -0.316], [0.0, -11.219, -0.316], [0.0, 0.0, -0.316], [-3.239, -9.35, 0.316], [1.619, -6.545, 0.316], [0.0, -3.74, 0.316], [0.0, -9.35, 0.316], [-1.619, -6.545, 0.316], [-3.239, -3.74, 0.316], [-4.858, -0.935, 0.316], [-1.619, -0.935, 0.316], [-3.239, -9.35, 2.296], [1.619, -6.545, 2.296], [0.0, -3.74, 2.296], [0.0, -9.35, 2.296], [-1.619, -6.545, 2.296], [-3.239, -3.74, 2.296], [-4.858, -0.935, 2.296], [-1.619, -0.935, 2.296], [-1.619, -8.415, 2.929], [-3.239, -5.61, 2.929], [-4.858, -2.805, 2.929], [1.619, -8.415, 2.929], [0.0, -5.61, 2.929], [-1.619, -2.805, 2.929], [0.0, -11.219, 2.929], [0.0, 0.0, 2.929], [-1.635, -8.43, 4.965], [-3.268, -5.539, 4.973], [-4.892, -2.791, 4.95], [1.609, -8.404, 4.958], [0.013, -5.638, 4.859], [-1.611, -2.885, 4.938], [0.092, -11.25, 4.876], [-0.013, -0.013, 4.883], [-3.274, -9.401, 5.532], [1.598, -6.503, 5.552], [0.006, -3.784, 5.804], [-0.006, -9.397, 5.269], [-1.619, -6.48, 5.433], [-3.272, -3.632, 5.677], [-4.85, -0.93, 5.644], [-1.562, -1.047, 5.546], [-3.486, -0.352, 7.634], [-1.676, -8.389, 7.887], [-6.218, -0.205, 7.719], [-3.19, -5.564, 7.881], [-1.614, -6.558, 7.432], [-3.274, -9.417, 7.557], [-1.565, -0.996, 7.576], [1.632, -6.523, 7.58], [-3.14, -3.661, 7.904], [-0.118, -9.509, 8.175], [1.707, -8.342, 8.22], [-4.912, -1.13, 8.926], [-1.405, -2.727, 8.614], [-0.026, -5.315, 7.857], [-4.662, -3.151, 9.049], [0.1, -4.0, 9.422], [-0.019, -9.567, 9.966], [-4.508, -0.956, 10.624], [1.398, -8.586, 10.137], [0.244, -11.167, 10.589], [-0.688, -6.482, 10.106], [-1.375, -1.969, 10.494], [-4.088, -2.59, 11.022], [-1.543, -9.074, 10.721], [-0.413, -4.931, 10.863], [-5.923, -0.165, 11.317], [-1.288, -0.416, 11.383], [-2.245, -4.517, 11.201], [-1.395, -7.402, 11.378], [-3.143, -7.037, 11.408], [-2.447, -2.798, 11.636], [1.811, -7.953, 11.72], [-2.422, -9.842, 12.191], [-3.535, -5.448, 12.124], [0.677, -5.975, 12.943], [1.801, -9.817, 13.257], [-0.526, -2.303, 13.434], [-0.226, -8.332, 13.358], [-2.404, -0.911, 13.522], [-1.26, -4.607, 13.522], [-4.707, -1.573, 14.648], [-2.52, -9.078, 14.561], [0.952, -3.91, 14.452], [-0.528, -10.47, 14.547], [-0.174, -0.169, 14.661], [-1.638, -6.77, 14.535], [1.944, -7.65, 14.586], [-2.791, -3.048, 14.646], [-3.604, -5.358, 14.58], [0.583, -6.025, 15.735], [1.689, -9.771, 15.845], [-0.454, -2.312, 15.917], [-0.472, -8.406, 15.998], [-2.628, -0.948, 16.042], [-1.561, -4.677, 16.048], [-2.561, -9.094, 17.154], [-4.708, -1.615, 17.201], [-3.646, -5.361, 17.144], [1.384, -7.826, 17.439], [-0.764, -0.332, 17.459], [0.345, -4.113, 17.408], [-1.085, -6.56, 17.666], [-0.024, -10.302, 17.694], [-2.178, -2.866, 17.736], [-3.182, -7.236, 18.856], [-2.121, -10.985, 18.899], [-4.291, -3.523, 18.916], [2.22, -9.589, 19.036], [0.053, -2.134, 19.009], [1.15, -5.882, 19.023]]}}], "notes_on_the_results": {"notes": ["in cells 1, 2 and 3 one or more of the contact's atoms have at least four O neighbours, as in their oxide, which the mixed layer's thickness can miss; the barrier is that of this reacted interface", "in cells 1, 2 and 3 the two interfaces together hold much more O than the semiconductor's formula gives, as the search could add and remove atoms; a real contact with less O to draw on could have another barrier", "at electron barriers under 0.37 eV the Fermi level is inside r²SCAN's own conduction band, whose electrons may hold the barrier up", "in 2 of its 3 cells the two crystals have mixed, so the interface isn't abrupt: the barrier there is that of the mixed layer found, and not of the contact's own crystal and face, and the interface energy includes the heat of that reaction, as far as this thin cell and short search let it go", "the search could add or remove atoms at the chemical potentials given, as if from a reservoir, and the interface energy includes what that gained; had the two crystals been their only source, with pure elements left over, the same cells would give −0.41 J/m², or less if those elements reacted in turn"]}, "run_times": ["structure search with the learned potential PET-MAD, 5 runs (110 to 223 atoms): 780 to 1,474 s each on 16 vCPUs (AMD EPYC).", "r²SCAN relaxation in our DFT code, 3 runs (110 to 207 atoms): 99 to 440 s each on 16 vCPUs (AMD EPYC, Intel Xeon).", "r²SCAN single point in our DFT code (207 atoms): 1,631 s on 16 vCPUs (AMD EPYC).", "r²SCAN single point in our DFT code, 2 runs (110 to 206 atoms): 131 to 140 s each on 16 vCPUs (AMD EPYC)."]}